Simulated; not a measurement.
{"molecule": "SiH2Me2", "what": "How dimethylsilane ionises, takes up an electron and breaks into ions, in the gas", "formula": "C2H8Si", "ligands": {"Me": "methyl"}, "about": "Each species is calculated as one molecule in vacuum, in its lowest form found. Molecules are chosen to fill series, and some have never been made.", "series": ["The ions of MH2Me2, in the gas", "The ions of SiMe2X2, in the gas", "The ions of SiH2X2, in the gas", "The ions of SiHₙMe2, in the gas", "The ions of SiH₄₋ₙMeₙ, in the gas", "The ions of SiH2Meₙ, in the gas", "Ions by the loss of H from MH2Me2, in the gas", "Ions by the loss of X from SiMe2X2, in the gas", "Ions by the loss of H from SiH2X2, in the gas", "Ions by the loss of H from SiH₄₋ₙMeₙ, in the gas", "Ions by the loss of H from SiH2Meₙ, in the gas", "Ions by the loss of Me from MH2Me2, in the gas", "Ions by the loss of Me from SiMe2X2, in the gas", "Ions by the loss of X from SiH2X2, in the gas", "Ions by the loss of Me from SiHₙMe2, in the gas", "Ions by the loss of Me from SiH₄₋ₙMeₙ, in the gas"], "method": {"program": "PySCF 2.15.1, with density fitting. Our own code converges most of its orbitals, by direct minimisation, moves the atoms, and does some of its sums in a faster order.", "structures": "Relaxed in ωB97X-D3(BJ) and def2-TZVP (def2-SVP on C and H past 12 atoms), with core potentials beyond Kr, and with diffuse s and p functions for an anion. Differences of its forces gave the harmonic vibrations. Hirshfeld's charges and spins rest on spherical, spin-restricted Hartree–Fock atoms in their ground configurations, with fractional fillings.", "search": "A neutral's shapes, conformers and spins were searched with the learned potential OrbMol-v2, and then with DFT. Each ion was relaxed in its likely spins, first in def2-SVP, from the neutral's structure, from forms that the potential proposed and, with up to 8 atoms, from stretched and bent ones. It's the lowest form that any start reached, even if its bonds changed. Other isomers weren't searched for, and may lie lower.", "energies": "Differences of single points on those structures, with all electrons and scalar relativity (X2C), in x2c-TZVPPall with diffuse s, p and d functions (on H, x2c-TZVPall with a diffuse s). Each electronic state is the lowest found in ωB97X-D3(BJ), and the other methods start from it. Open shells are unrestricted, and so is a singlet where that was found to lower it. The main method is ωB97M-V, whose VV10 term is added after convergence, and B2GP-PLYP is a double hybrid. Each species has the spin that is lowest in ωB97M-V, unless all three other functionals put another lower. PBE0, and r²SCAN more so, tend to spread a hole or an extra electron too widely, which makes such ions too stable. An anion counts only if it holds its electron, in ωB97M-V and at its own structure, since the energy of one that doesn't depends on the basis.", "CCSD(T)": "On BHandHLYP's determinant of the same state, in x2c-QZVPPall with diffuse s to f functions (on H, x2c-TZVPPall with diffuse s and p). The empty orbitals are cut to the natural ones with fillings over about 10⁻⁴, and MP2 adds the rest. The valence is correlated, with the outer core of groups 1 to 12 and the filled d shell of groups 13 and 14. It isn't extrapolated to a complete basis.", "shared_terms": "Every method's value includes the same spin–orbit shift, from two-component X2C with Boettger's screening, in a split-valence basis, with 30% exact and 70% non-collinear Slater exchange, whose spin part is scaled where a transition metal's spin would otherwise change. In tests that scaling itself lowered a state by up to 0.14 eV (2% of an ionisation energy), and which states had it isn't recorded. The shift can also miss much of a degenerate level's lowering, which matters most in small radicals of heavy metals. Adiabatic values and thresholds are for 0 K, with the same unscaled zero-point energies. Vertical ones have none. An affinity is positive where the anion lies below the neutral.", "neutrals_whose_search_was_refined_in_PBE0-D3(BJ)_in_dft": ["SiH2Me2", "SiHMe2", "SiH2Me", "CH3"]}, "checks_against_measurements": ["On 58 measured vertical ionisation energies of main-group molecules (all closed-shell, and mostly halides, hydrides and organics), ωB97M-V is off by a mean of 0.14 eV (1.3%), which passes the limit of 3% that was set beforehand, as do its trends. It had no case like this one, so this counts as unchecked.", "On 34 measured adiabatic ionisation energies of main-group molecules (mostly small hydrides, halides and alkyls, and none of Ga, In, Sn or Zn), ωB97M-V is off by a mean of 0.16 eV (1.6%), which passes the limit of 3% that was set beforehand, as do its trends. It had no case like this one, so this counts as unchecked.", "On 16 measured thresholds of dissociative ionisation (of halomethanes, three hydrides and three carbonyls), ωB97M-V is off by a mean of 0.25 eV (2.1%), which passes the limit of 3% that was set beforehand, as do its trends. It had no case like this one, so this counts as unchecked.", "Vertical affinities and the other thresholds have no check of their own."], "check_of_the_search": "120 of these molecules, of up to 25 atoms, were drawn at random and calculated again from other starts, with twice the search. Of 63 main-group ones, 59 kept their ionisation energies and adiabatic affinity within 0.05 eV (about 0.5% of an ionisation energy), and in 1 a value changed by over 0.2 eV or only one search found the ion. Of 57 with a transition metal, 54 kept their ionisation energies and adiabatic affinity within 0.05 eV (about 0.5% of an ionisation energy), and in none a value changed by over 0.2 eV or only one search found the ion.", "check_in_a_second_code": "Psi4 1.11 repeated ωB97M-V's single points for 56 small molecules drawn at random, from its own first guess and with no search for the electronic state. Of 99 adiabatic ionisation energies and affinities, 88 agree within 0.02 eV (about 0.2% of an ionisation energy, or 1% of an affinity), and 9 differ by over 0.1 eV. In 8 of those Psi4's total energies are the higher, as they would be if it stopped in a higher state. The median difference is 0.3 meV. ", "ionisation": {"vertical_ionisation_energy": {"eV": {"ωB97M-V": 11.11, "PBE0-D3(BJ)": 10.91, "r²SCAN-D4": 10.8, "B2GP-PLYP-D3(BJ)": 11.08, "CCSD(T)": 11.23}, "agreement": "They agree on its sign, and span 0.43 eV (4% of ωB97M-V's).", "of_which_eV": {"spin–orbit": 0.0}}, "adiabatic_ionisation_energy": {"eV": {"ωB97M-V": 9.98, "PBE0-D3(BJ)": 9.87, "r²SCAN-D4": 9.78, "B2GP-PLYP-D3(BJ)": 9.93, "CCSD(T)": 10.06}, "agreement": "They agree on its sign, and span 0.28 eV (3% of ωB97M-V's).", "of_which_eV": {"zero-point": -0.11, "spin–orbit": 0.0}}, "the_ion's_relaxation_from_the_neutral's_structure_in_ωB97M-V_eV": -1.03, "the_orbital_that_is_emptied_in_ωB97M-V": {"percent_on": {"C 2p": 68, "Si 3p": 18, "H 1s": 8}, "rms_radius_Å": 1.8, "without_that_electron_it_is_a": "doublet"}}, "attachment": {"notes": ["At the neutral's structure, SiH2Me2⁻ isn't bound in these calculations, so no vertical affinity is given.", "No form of SiH2Me2⁻ was found that holds its electron and lies less than 1 eV above SiH2Me2, in ωB97X-D3(BJ) and without zero-point energy."]}, "breaking": {"a_threshold_is": "The least energy that an electron has to bring, for two parts at rest in their lowest forms. An ion can appear later than that, since no barrier or rate of breaking is calculated, and attachment happens only at the molecule's resonances, which aren't calculated either. A negative threshold means that the step gives out energy. To break a bond into neutrals or an ion pair, an electron usually has to excite the molecule first, which can take several eV more than the energy given. Only the breaks that are listed were calculated, and another, such as one within a ligand or the loss of H2 or HX, may need less.", "breaks": [{"parts": [{"species": "SiHMe2", "name": "hydridodimethylsilicon", "spins": {"SiHMe2": "doublet", "SiHMe2⁺": "singlet", "SiHMe2⁻": "singlet"}, "in_ωB97M-V_eV": {"adiabatic ionisation energy": 6.56, "adiabatic electron affinity": 1.0}}, {"species": "H", "name": "hydrogen atom", "spins": {"H": "doublet", "H⁺": "singlet", "H⁻": "singlet"}, "in_ωB97M-V_eV": {"adiabatic ionisation energy": 13.45, "adiabatic electron affinity": 0.76}}], "thresholds": [{"bond dissociation energy at 0 K": "SiH2Me2 → SiHMe2 + H", "eV": {"ωB97M-V": 4.01, "PBE0-D3(BJ)": 3.77, "r²SCAN-D4": 3.78, "B2GP-PLYP-D3(BJ)": 3.89, "CCSD(T)": 3.98}, "agreement": "They agree on its sign, and span 0.24 eV (6% of ωB97M-V's).", "of_which_eV": {"zero-point": -0.26, "spin–orbit": 0.0}}, {"dissociative ionisation": "e⁻ + SiH2Me2 → SiHMe2⁺ + H + 2 e⁻", "eV": {"ωB97M-V": 10.57, "PBE0-D3(BJ)": 10.53, "r²SCAN-D4": 10.61, "B2GP-PLYP-D3(BJ)": 10.55, "CCSD(T)": 10.73}, "agreement": "They agree on its sign, and span 0.20 eV (2% of ωB97M-V's).", "of_which_eV": {"zero-point": -0.27, "spin–orbit": 0.0}, "dissociation_energy_of_SiH2Me2⁺_into_these_in_ωB97M-V_eV": 0.59}, {"dissociative ionisation": "e⁻ + SiH2Me2 → SiHMe2 + H⁺ + 2 e⁻", "eV": {"ωB97M-V": 17.46, "PBE0-D3(BJ)": 17.4, "r²SCAN-D4": 17.38, "B2GP-PLYP-D3(BJ)": 17.46, "CCSD(T)": 17.58}, "agreement": "They agree on its sign, and span 0.20 eV (1% of ωB97M-V's).", "of_which_eV": {"zero-point": -0.26, "spin–orbit": 0.0}, "dissociation_energy_of_SiH2Me2⁺_into_these_in_ωB97M-V_eV": 7.48}, {"dissociative attachment": "e⁻ + SiH2Me2 → SiHMe2⁻ + H", "eV": {"ωB97M-V": 3.01, "PBE0-D3(BJ)": 2.95, "r²SCAN-D4": 3.0, "B2GP-PLYP-D3(BJ)": 3.06, "CCSD(T)": 3.0}, "agreement": "They agree on its sign, and span 0.11 eV (4% of ωB97M-V's).", "of_which_eV": {"zero-point": -0.31, "spin–orbit": 0.0}}, {"dissociative attachment": "e⁻ + SiH2Me2 → SiHMe2 + H⁻", "eV": {"ωB97M-V": 3.25, "PBE0-D3(BJ)": 3.18, "r²SCAN-D4": 3.1, "B2GP-PLYP-D3(BJ)": 3.38, "CCSD(T)": 3.26}, "agreement": "They agree on its sign, and span 0.28 eV (9% of ωB97M-V's).", "of_which_eV": {"zero-point": -0.26, "spin–orbit": 0.0}}, {"ion pair": "e⁻ + SiH2Me2 → SiHMe2⁺ + H⁻ + e⁻", "eV": {"ωB97M-V": 9.81, "PBE0-D3(BJ)": 9.95, "r²SCAN-D4": 9.93, "B2GP-PLYP-D3(BJ)": 10.04, "CCSD(T)": 10.0}, "agreement": "They agree on its sign, and span 0.23 eV (2% of ωB97M-V's).", "of_which_eV": {"zero-point": -0.27, "spin–orbit": 0.0}}]}, {"parts": [{"species": "SiH2Me", "name": "dihydrido(methyl)silicon", "spins": {"SiH2Me": "doublet", "SiH2Me⁺": "singlet", "SiH2Me⁻": "singlet"}, "in_ωB97M-V_eV": {"adiabatic ionisation energy": 7.2, "adiabatic electron affinity": 1.17}}, {"species": "CH3", "name": "methyl radical", "spins": {"CH3": "doublet", "CH3⁺": "singlet", "CH3⁻": "singlet"}, "in_ωB97M-V_eV": {"adiabatic ionisation energy": 9.74, "adiabatic electron affinity": 0.05}}], "thresholds": [{"bond dissociation energy at 0 K": "SiH2Me2 → SiH2Me + CH3", "eV": {"ωB97M-V": 3.9, "PBE0-D3(BJ)": 3.69, "r²SCAN-D4": 3.52, "B2GP-PLYP-D3(BJ)": 3.75, "CCSD(T)": 3.81}, "agreement": "They agree on its sign, and span 0.38 eV (10% of ωB97M-V's).", "of_which_eV": {"zero-point": -0.25, "spin–orbit": 0.0}}, {"dissociative ionisation": "e⁻ + SiH2Me2 → SiH2Me⁺ + CH3 + 2 e⁻", "eV": {"ωB97M-V": 11.1, "PBE0-D3(BJ)": 11.12, "r²SCAN-D4": 11.03, "B2GP-PLYP-D3(BJ)": 11.02, "CCSD(T)": 11.17}, "agreement": "They agree on its sign, and span 0.15 eV (1% of ωB97M-V's).", "of_which_eV": {"zero-point": -0.25, "spin–orbit": 0.0}, "dissociation_energy_of_SiH2Me2⁺_into_these_in_ωB97M-V_eV": 1.12}, {"dissociative ionisation": "e⁻ + SiH2Me2 → SiH2Me + CH3⁺ + 2 e⁻", "eV": {"ωB97M-V": 13.63, "PBE0-D3(BJ)": 13.69, "r²SCAN-D4": 13.67, "B2GP-PLYP-D3(BJ)": 13.52, "CCSD(T)": 13.62}, "agreement": "They agree on its sign, and span 0.17 eV (1% of ωB97M-V's).", "of_which_eV": {"zero-point": -0.21, "spin–orbit": 0.0}, "dissociation_energy_of_SiH2Me2⁺_into_these_in_ωB97M-V_eV": 3.65}, {"dissociative attachment": "e⁻ + SiH2Me2 → SiH2Me⁻ + CH3", "eV": {"ωB97M-V": 2.72, "PBE0-D3(BJ)": 2.68, "r²SCAN-D4": 2.55, "B2GP-PLYP-D3(BJ)": 2.76, "CCSD(T)": 2.69}, "agreement": "They agree on its sign, and span 0.21 eV (8% of ωB97M-V's).", "of_which_eV": {"zero-point": -0.3, "spin–orbit": 0.0}}, {"dissociative attachment": "e⁻ + SiH2Me2 → SiH2Me + CH3⁻", "eV": {"ωB97M-V": 3.84, "PBE0-D3(BJ)": 3.77, "r²SCAN-D4": 3.65, "B2GP-PLYP-D3(BJ)": 3.8, "CCSD(T)": 3.76}, "agreement": "They agree on its sign, and span 0.19 eV (5% of ωB97M-V's).", "of_which_eV": {"zero-point": -0.28, "spin–orbit": 0.0}}, {"ion pair": "e⁻ + SiH2Me2 → SiH2Me⁺ + CH3⁻ + e⁻", "eV": {"ωB97M-V": 11.05, "PBE0-D3(BJ)": 11.19, "r²SCAN-D4": 11.16, "B2GP-PLYP-D3(BJ)": 11.07, "CCSD(T)": 11.11}, "agreement": "They agree on its sign, and span 0.14 eV (1% of ωB97M-V's).", "of_which_eV": {"zero-point": -0.28, "spin–orbit": 0.0}}]}], "notes": ["In ωB97M-V the lowest dissociative ionisation here is e⁻ + SiH2Me2 → SiHMe2⁺ + H + 2 e⁻, at 10.57 eV. It's the lowest in the other methods too.", "In ωB97M-V the lowest dissociative attachment here is e⁻ + SiH2Me2 → SiH2Me⁻ + CH3, at 2.72 eV. It's the lowest in the other methods too."]}, "structures": [{"species": "SiH2Me2", "spin": "singlet", "in_ωB97X-D3(BJ)": {"parts": [{"part": "Si", "count": 1, "Hirshfeld_charge_e": 0.33}, {"part": "H", "count": 2, "distances_Å": {"Si–H": 1.489}, "Hirshfeld_charge_e": -0.08}, {"part": "Me", "count": 2, "distances_Å": {"Si–C": 1.873}, "Hirshfeld_charge_e": -0.08}], "angles_degrees": {"C–Si–C": [111], "C–Si–H": [110], "H–Si–H": [107]}, "zero_point_energy_eV": 2.469, "atoms_Å": "Si 0.000 0.000 0.000; H 0.495 -1.392 -0.185; H -1.255 0.137 -0.790; C -0.366 0.299 1.813; H 0.539 0.184 2.416; H -1.112 -0.407 2.185; H -0.750 1.311 1.970; C 1.278 1.210 -0.641; H 0.927 2.240 -0.533; H 1.491 1.034 -1.698; H 2.216 1.113 -0.087"}}, {"species": "SiH2Me2⁺", "spin": "doublet", "⟨S²⟩_in_ωB97M-V": 0.75, "starts_relaxed": {"by the learned potential": 20, "by DFT": 3}, "in_ωB97X-D3(BJ)": {"parts": [{"part": "Si", "count": 1, "Hirshfeld_charge_e": 0.56, "Hirshfeld_spin": 0.23}, {"part": "H", "count": 2, "distances_Å": {"Si–H": 1.473}, "Hirshfeld_charge_e": -0.01, "Hirshfeld_spin": 0.02}, {"part": "Me", "count": 1, "distances_Å": {"Si–C": 1.831}, "Hirshfeld_charge_e": 0.09, "Hirshfeld_spin": 0.05}, {"part": "Me", "count": 1, "distances_Å": {"Si–C": 2.243}, "Hirshfeld_charge_e": 0.37, "Hirshfeld_spin": 0.68}], "angles_degrees": {"C–Si–C": [103], "C–Si–H": [96, 119], "H–Si–H": [116]}, "zero_point_energy_eV": 2.363, "atoms_Å": "Si 0.000 0.000 0.000; H 0.223 -0.304 1.424; H 0.884 1.024 -0.581; C -0.694 -1.298 -1.089; H 0.128 -2.003 -1.282; H -1.024 -0.902 -2.051; H -1.502 -1.855 -0.611; C -1.755 1.358 0.322; H -2.432 0.646 0.789; H -1.937 1.636 -0.714; H -1.240 2.071 0.963"}}], "run_times": ["ωB97X-D3(BJ) relaxations of a neutral species, with its vibrations, and its single points in four functionals and with spin–orbit coupling, and its ions at that structure, its Hartree–Fock orbitals and its dipole in small fields, in PySCF, 5 runs (1 to 11 atoms): 6 to 401 s each on 4 vCPUs (AMD EPYC).", "CCSD(T) in a quadruple-zeta basis, in PySCF, 14 runs (1 to 11 atoms): 4 to 206 s each on 4 vCPUs (AMD EPYC).", "search over the ions' shapes, conformers and spins, with the learned potential OrbMol-v2, 4 runs (4 to 11 atoms): 24 to 46 s each on 4 vCPUs (AMD EPYC, Intel Xeon).", "ωB97X-D3(BJ) relaxations of a cation, with its vibrations, and its single points in four functionals and with spin–orbit coupling, in PySCF, 5 runs (1 to 11 atoms): 4 to 404 s each on 4 vCPUs (AMD EPYC).", "ωB97X-D3(BJ) relaxations of an anion, in PySCF (11 atoms): 87 s on 4 vCPUs (Intel Xeon).", "ωB97X-D3(BJ) relaxations of an anion, with its vibrations, and its single points in four functionals and with spin–orbit coupling, in PySCF, 4 runs (1 to 10 atoms): 4 to 254 s each on 4 vCPUs (AMD EPYC)."]}